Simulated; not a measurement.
{"title": "The residual resistivity of amorphous Ti54Si36N10", "composition, at.%": {"Ti": 54.3, "Si": 35.7, "N": 10.0}, "series": ["The residual resistivity of amorphous Ti–Si–N with Ti:Si about 3:2", "The residual resistivity of amorphous Ti–Si–N with about 10 at.% N"], "method": "The Kubo–Greenwood formula, summed by our own script on the levels and velocities of plane-wave PAW DFT in VASP 6.6.1, in r²SCAN, PBEsol and LDA, all on structures that PBEsol relaxed at 520 eV on 2×2×2 k-points. Each method has one self-consistent run on each cell, on 8 other inequivalent k-points, at 400 eV, with a Gaussian smearing of 0.1 eV and the PBE PAW datasets N, Si and Ti_pv. The runs have no spin, and no moments were tried. A periodic cell conducts perfectly by itself, so each one's conductivity, as a mean over directions, was summed with an added scattering rate η of 0.1 to 0.5 eV (a Lorentzian's half width), and fitted to 1/(ρ + aη) + cη. The result is the cells' mean ρ, and the extrapolation is our own. The atoms are at rest, so it leaves out phonons, as well as grain boundaries, surfaces, spin–orbit coupling and localisation beyond the cell.", "structures found by": "Three glasses of 140 atoms in a cube were quenched on the learned potential PET-MAD-XS, which has no spin, with every mass set to 40 u. Each random packing was held at 4200 K for 4 ps, cooled to 1260 K at a fixed volume, in 20 ps, and then further at zero pressure. The learned potential PET-MAD relaxed its atoms, and PBEsol then relaxed those and its volume. That is a far faster quench than any real one, and a deposited film may be less dense, differently ordered, partly crystalline or of several phases.", "our tests": "We haven't tested the size of the glass's cell, or the speed of its quench.", "lab check": "This method missed its lab check on glasses. r²SCAN (or PBEsol, for one with moments) was off by a factor of 1.5 on average, where our limit for passing is 1.35, against the measured resistivities of 14 amorphous alloys of transition metals with Si, Al or N. It was too low for 12 of them, and sevenfold too low for the richest in Si. It also put two of Ti with Si in the wrong order, among three pairs that differ only in composition. All were of two elements, only one had N, and none had Cu, Ru, Rh, Ir, B, C, O or two transition metals.", "doubts": ["Some of these results are doubtful; see the notes after them."], "results": {"r²SCAN": {"the residual resistivity, in µΩ·cm": 213, "the same from each cell alone, µΩ·cm": [216, 218, 205], "the same from η of 0.2 to 0.6 eV, µΩ·cm": 211, "states at the Fermi level, per eV and atom": 0.6}, "PBEsol": {"the residual resistivity, in µΩ·cm": 207, "the same from each cell alone, µΩ·cm": [209, 211, 199], "the same from η of 0.2 to 0.6 eV, µΩ·cm": 205, "states at the Fermi level, per eV and atom": 0.66}, "LDA": {"the residual resistivity, in µΩ·cm": 206, "the same from each cell alone, µΩ·cm": [209, 211, 199], "the same from η of 0.2 to 0.6 eV, µΩ·cm": 205, "states at the Fermi level, per eV and atom": 0.67}}, "the methods' range, as % of their mean": 3, "each element's rough share of the states at the Fermi level within the atoms' spheres, in r²SCAN, %": {"Ti": 94, "Si": 5, "N": 1}, "the relaxed cells, in PBEsol": {"density, g/cm³": 4.39, "shortest and typical distance from an atom of the first element to the nearest of the second, Å": {"N–N": [2.52, 2.87], "N–Si": [1.86, 3.08], "N–Ti": [1.89, 2.01], "Si–Si": [2.24, 2.46], "Si–Ti": [2.35, 2.5], "Ti–Ti": [2.5, 2.76]}}, "the first cell": {"vectors, Å": [[12.538, 0.0, 0.0], [0.0, 12.538, 0.0], [0.0, 0.0, 12.538]], "atoms, Å": [["N", 10.88, 10.57, 3.44], ["N", 2.51, 8.17, 8.02], ["N", 12.17, 5.19, 0.33], ["N", 6.77, 11.18, 8.75], ["N", 3.87, 11.65, 8.26], ["N", 0.88, 3.83, 10.87], ["N", 0.44, 7.48, 1.98], ["N", 6.36, 3.25, 12.32], ["N", 0.01, 5.04, 3.76], ["N", 0.71, 7.3, 4.97], ["N", 9.54, 4.57, 5.27], ["N", 12.45, 1.57, 11.52], ["N", 2.67, 2.59, 8.76], ["N", 5.59, 2.17, 9.58], ["Si", 6.89, 6.57, 5.11], ["Si", 3.66, 9.55, 12.01], ["Si", 6.79, 11.96, 4.85], ["Si", 2.15, 6.32, 10.49], ["Si", 3.1, 5.24, 4.77], ["Si", 11.79, 4.57, 8.19], ["Si", 4.8, 1.16, 2.15], ["Si", 5.19, 8.69, 10.29], ["Si", 3.02, 1.89, 0.35], ["Si", 8.84, 8.03, 9.82], ["Si", 4.83, 1.27, 5.96], ["Si", 2.24, 1.38, 5.15], ["Si", 5.36, 4.72, 11.56], ["Si", 0.23, 7.94, 11.01], ["Si", 9.4, 9.22, 5.9], ["Si", 10.35, 9.53, 0.95], ["Si", 6.28, 3.21, 5.23], ["Si", 0.43, 3.05, 6.38], ["Si", 9.07, 0.45, 1.97], ["Si", 5.4, 7.83, 6.56], ["Si", 11.52, 11.39, 0.17], ["Si", 10.08, 0.11, 6.02], ["Si", 9.47, 6.08, 11.48], ["Si", 9.6, 1.66, 4.28], ["Si", 8.05, 9.9, 1.99], ["Si", 9.56, 11.49, 9.77], ["Si", 2.76, 5.45, 7.25], ["Si", 12.09, 2.14, 2.4], ["Si", 9.5, 3.61, 11.37], ["Si", 10.31, 5.73, 6.81], ["Si", 5.79, 5.5, 2.6], ["Si", 4.09, 8.34, 1.61], ["Si", 4.37, 9.83, 5.5], ["Si", 10.86, 7.16, 8.86], ["Si", 0.14, 9.96, 9.63], ["Si", 5.44, 9.85, 2.86], ["Si", 3.46, 5.9, 1.69], ["Si", 1.53, 11.21, 1.84], ["Si", 12.46, 11.72, 7.71], ["Si", 3.12, 12.49, 11.35], ["Si", 6.27, 6.98, 0.55], ["Si", 8.61, 2.6, 8.33], ["Si", 6.41, 12.09, 12.0], ["Si", 0.91, 9.14, 4.89], ["Si", 2.53, 3.64, 1.95], ["Si", 9.03, 2.86, 2.14], ["Si", 1.23, 11.74, 4.25], ["Si", 9.36, 1.25, 10.63], ["Si", 9.49, 6.4, 2.28], ["Si", 6.5, 5.36, 8.52], ["Ti", 9.15, 11.5, 4.0], ["Ti", 8.94, 11.55, 12.35], ["Ti", 1.24, 10.4, 11.89], ["Ti", 5.11, 1.78, 11.46], ["Ti", 9.25, 5.05, 9.11], ["Ti", 4.25, 12.13, 4.11], ["Ti", 10.5, 4.43, 1.0], ["Ti", 12.41, 9.46, 2.5], ["Ti", 6.86, 6.66, 10.64], ["Ti", 2.0, 7.37, 3.32], ["Ti", 2.87, 9.82, 3.45], ["Ti", 12.03, 5.39, 10.85], ["Ti", 5.59, 11.71, 7.14], ["Ti", 5.12, 5.24, 6.36], ["Ti", 6.05, 2.74, 7.72], ["Ti", 4.09, 2.89, 4.0], ["Ti", 8.52, 8.07, 0.13], ["Ti", 3.06, 3.06, 6.81], ["Ti", 2.6, 7.63, 6.05], ["Ti", 6.67, 11.97, 2.09], ["Ti", 1.82, 2.03, 10.57], ["Ti", 0.78, 5.43, 1.9], ["Ti", 10.64, 9.47, 11.03], ["Ti", 11.49, 7.19, 0.61], ["Ti", 7.56, 10.14, 10.45], ["Ti", 4.29, 3.94, 9.35], ["Ti", 6.12, 9.55, 0.23], ["Ti", 11.61, 7.89, 6.26], ["Ti", 4.7, 7.46, 4.08], ["Ti", 4.17, 6.95, 8.69], ["Ti", 2.06, 1.1, 2.64], ["Ti", 2.82, 4.4, 11.98], ["Ti", 4.15, 6.95, 11.84], ["Ti", 10.37, 3.04, 6.53], ["Ti", 4.0, 11.48, 1.05], ["Ti", 1.51, 4.24, 9.04], ["Ti", 1.04, 1.41, 8.08], ["Ti", 6.59, 9.2, 8.26], ["Ti", 7.15, 0.54, 9.47], ["Ti", 1.15, 9.54, 7.4], ["Ti", 1.85, 7.84, 0.51], ["Ti", 11.94, 12.46, 10.38], ["Ti", 0.88, 6.97, 8.42], ["Ti", 9.89, 8.83, 3.33], ["Ti", 7.98, 4.54, 6.54], ["Ti", 11.55, 10.7, 5.36], ["Ti", 8.32, 11.24, 7.28], ["Ti", 0.94, 0.45, 0.25], ["Ti", 7.22, 7.52, 2.75], ["Ti", 7.05, 9.31, 5.0], ["Ti", 11.83, 6.86, 3.58], ["Ti", 7.96, 4.53, 3.71], ["Ti", 3.88, 9.64, 7.96], ["Ti", 7.6, 4.8, 0.67], ["Ti", 11.63, 2.74, 10.06], ["Ti", 0.44, 3.24, 0.17], ["Ti", 9.3, 6.67, 4.83], ["Ti", 11.61, 12.22, 2.62], ["Ti", 10.75, 1.5, 0.23], ["Ti", 4.02, 1.11, 8.78], ["Ti", 10.84, 4.04, 3.82], ["Ti", 0.54, 5.49, 5.84], ["Ti", 8.29, 7.28, 7.37], ["Ti", 10.53, 9.74, 8.24], ["Ti", 1.21, 3.49, 4.04], ["Ti", 4.96, 11.19, 9.99], ["Ti", 2.63, 11.82, 6.6], ["Ti", 7.09, 3.44, 10.33], ["Ti", 5.0, 3.55, 1.28], ["Ti", 7.78, 1.81, 0.15], ["Ti", 12.16, 1.15, 4.89], ["Ti", 2.45, 8.76, 9.98], ["Ti", 2.07, 11.56, 9.26], ["Ti", 7.05, 1.65, 3.4], ["Ti", 10.39, 0.76, 8.29], ["Ti", 7.84, 1.32, 6.25]]}, "notes_on_the_results": {"doubts": ["Its Si atoms have on average 0.0 N within 2.2 Å. So fast a quench keeps much of the melt's chemical order, and a real film may have more such bonds, and another resistivity."]}, "run_times": ["melting and quenching, on the learned potential PET-MAD-XS, 3 runs (140 atoms): 890 to 910 s each on 4 vCPUs (Intel Xeon).", "relaxations with the learned potential PET-MAD, and not DFT, 3 runs (140 atoms): 19 to 36 s each on 4 vCPUs (AMD EPYC, Intel Xeon).", "PBEsol relaxation, in VASP, 3 runs (140 atoms): 1,644 to 3,927 s each on 32 vCPUs (AMD EPYC, Intel Xeon).", "r²SCAN single point with optical matrix elements, in VASP, 3 runs (140 atoms): 1,264 to 1,637 s each on 32 vCPUs (AMD EPYC, Intel Xeon).", "PBEsol single point with optical matrix elements, in VASP, 3 runs (140 atoms): 823 to 1,617 s each on 32 vCPUs (AMD EPYC).", "LDA single point with optical matrix elements, in VASP, 3 runs (140 atoms): 802 to 917 s each on 32 vCPUs (Intel Xeon)."]}